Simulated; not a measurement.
{"formula": "Na4FeO3", "space_group": "Cc", "property": "electric field gradients and quadrupole couplings", "method": {"name": "r²SCAN+U (U = 2.5 eV on Fe)", "program": "dft", "known_error": "In our tests on 74 crystals, none a known magnet or with a U, 83 quadrupole couplings lay typically 10% from the measured ones, but small ones can be far off, and in four salts with nearly degenerate d orbitals Fe's Mössbauer splittings were mostly 1.6 to 3 times too large."}, "notes": ["The gradients are for atoms at rest. Vzz is the tensor's principal value of largest size. A coupling is the size of eQVzz/h, for the isotope's tabulated quadrupole moment Q (Stone, IAEA, INDC(NDS)-0833, 2021). A site's number counts its element's sites in the structure's order.", "The gradients are those of the magnetic state, whose order, uneven filling of the orbitals or slight distortion can give a site a gradient or an asymmetry that the structure's symmetry forbids. Where it makes a site's atoms differ, the largest is given. An NQR line leaves out the hyperfine field of that order, which would split it.", "The remaining notes are on the crystal's structure and ground state.", "In our tests on oxides, the gap in r²SCAN with a U missed measured ones by 0.5 eV on average, and was about as often too wide as too narrow.", "r²SCAN+U can choose the wrong magnetic order, or give one to a crystal that really has none."], "caution": "Some of these results are doubtful; see the notes after them.", "values": {"sites": {"Na1": {"Vzz_1e21_V_per_m2": 2.13, "asymmetry": 0.68, "Vzz_axis": "at 88° to its shortest bond (to O)", "isotope": "23Na", "quadrupole_coupling_size_MHz": 5.35, "highest_NQR_line_MHz": 2.87}, "Na2": {"Vzz_1e21_V_per_m2": 1.8, "asymmetry": 0.55, "isotope": "23Na", "quadrupole_coupling_size_MHz": 4.52, "highest_NQR_line_MHz": 2.37}, "Na3": {"Vzz_1e21_V_per_m2": 1.85, "asymmetry": 0.75, "Vzz_axis": "at 86° to its shortest bond (to O)", "isotope": "23Na", "quadrupole_coupling_size_MHz": 4.64, "highest_NQR_line_MHz": 2.53}, "Na4": {"Vzz_1e21_V_per_m2": 2.88, "asymmetry": 0.42, "Vzz_axis": "at 81° to its shortest bond (to O)", "isotope": "23Na", "quadrupole_coupling_size_MHz": 7.25, "highest_NQR_line_MHz": 3.73}, "Fe": {"Vzz_1e21_V_per_m2": 6.64, "asymmetry": 0.88}, "O1": {"Vzz_1e21_V_per_m2": -2.91, "asymmetry": 0.71, "isotope": "17O", "quadrupole_coupling_size_MHz": 1.8, "highest_NQR_line_MHz": 0.5}, "O2": {"Vzz_1e21_V_per_m2": 2.35, "asymmetry": 0.69, "isotope": "17O", "quadrupole_coupling_size_MHz": 1.45, "highest_NQR_line_MHz": 0.405}, "O3": {"Vzz_1e21_V_per_m2": -2.7, "asymmetry": 0.78, "isotope": "17O", "quadrupole_coupling_size_MHz": 1.67, "highest_NQR_line_MHz": 0.458}}}, "structure": {"cell": {"a": 10.924, "b": 5.774, "c": 8.154, "beta": 113.62}, "sites": [["Na", "4a", 0, 0.1558, 0], ["Na", "4a", 0.0754, 0.2884, 0.6844], ["Na", "4a", 0.174, 0.1604, 0.4002], ["Na", "4a", 0.2698, 0.3377, 0.086], ["Fe", "4a", 0.4032, 0.148, 0.7851], ["O", "4a", 0.0673, 0.4989, 0.9254], ["O", "4a", 0.2331, 0.0105, 0.6881], ["O", "4a", 0.4468, 0.4499, 0.7367]], "relaxed_in": "r²SCAN+U (U = 2.5 eV on Fe)", "starting_structure": "a calculated one from the Materials Project"}, "ground_state": {"method": "r²SCAN+U", "program": "dft", "energy_above_hull_meV_per_atom": 0, "magnetic_order": "antiferromagnetic"}, "notes_on_the_results": {"notes": ["Where the asymmetry is near 1, Vzz's sign and axis say little.", "The remaining notes are on the crystal's structure and ground state.", "The lowest calculated mixture of competing phases rests on the fitted energy of Fe, with which that metal's compounds are usually off by 0.1 eV for each of its atoms, and seldom by over 0.3. Alloys and other metal-rich compounds of Fe are left out in r²SCAN+U, and one of them might lower the mixture.", "The electrons with a U may settle in several states, and this is the lowest that a search found in this cell."]}, "run_times": {"this_property": ["r²SCAN+U single point with electric field gradients (32 atoms, 120 k-points, spin-polarised): 2.5 min on 16 vCPUs (AMD EPYC)."]}}